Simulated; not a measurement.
{"formula": "Li2PaWO6", "space_group": "P-1", "property": "magnetic moments under pressure", "method": {"name": "r²SCAN, from cells of slightly less and more volume with the shape and atoms relaxed, at 0 K", "program": "dft", "known_error": "In our tests of r²SCAN on three strongly magnetic metals, the net moment's fall with pressure was within 12% of the measured one in two of them, but three times too small in YFe₂, and in 29 crystals whose d ln m/d ln V was 1 or more, another meta-GGA found no magnetic order in half, and typically differed by a factor of two in the rest."}, "notes": ["The values leave out spin–orbit coupling.", "The remaining notes are on the crystal's structure and ground state.", "Few compounds of Pa have been made, so a missing competing phase is likelier than usual.", "Without a U, r²SCAN can turn an insulating oxide or halide with moments into a metal.", "The magnetic orders were compared without spin–orbit coupling, which is strong on W, and can change which is lowest.", "r²SCAN can give a metal moments that are too large, or that the real one lacks, and can choose the wrong order."], "structure": {"cell": {"a": 5.155, "b": 5.185, "c": 5.842, "alpha": 64.39, "beta": 63.99, "gamma": 60.32}, "sites": [["Li", "2i", 0.2102, 0.197, 0.3852], ["Pa", "1a", 0, 0, 0], ["W", "1h", 0.5, 0.5, 0.5], ["O", "2i", 0.1232, 0.7597, 0.7217], ["O", "2i", 0.2616, 0.5902, 0.2812], ["O", "2i", 0.3924, 0.1297, 0.7259]], "relaxed_in": "r²SCAN", "starting_structure": "a calculated one from the Alexandria database"}, "values": {"log_moment_slope_with_log_volume": 0.21, "hydrostatic_bulk_modulus_GPa": 131}, "ground_state": {"method": "r²SCAN", "program": "dft", "energy_above_hull_meV_per_atom": 103, "magnetic_order": "ferromagnetic"}, "notes_on_the_results": {"notes": ["With 2% less and more volume (steps of 0.02 in ln V), and the shape and atoms relaxed, in the same magnetic order, the pressure changes by +2.75 and −2.50 GPa, which is a bulk modulus of 131 GPa. Each 1% of volume changes a by 0.41%, b by 0.40% and c by 0.25%, and the angles too.", "The integral of the spin density's size, which is 0.11 μB per atom, changes by −0.41% when squeezed and by +0.42% when stretched, so d ln m/d ln V is 0.21. The net moment doesn't change."]}, "run_times": {"this_property": ["r²SCAN relaxation in a fixed cell, 9 runs (10 atoms, 840 k-points, spin-polarised): from 62 s (1 step) to 12 min (7 steps) on 16 vCPUs (Intel Xeon), summing to 40 min."]}}